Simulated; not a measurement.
{"step": "Ru(CH3NC(CH3)NCH2)(Me-amd)* → Ru(Me-amd)* + CH3NC(CH3)NCH2*", "abbreviations": {"Me-amd": "N,N'-dimethylacetamidinate, C4H9N2"}, "face": "CsCl-type RuSi(110)", "about": "Part of a network of reactions for the thermal atomic layer deposition of RuSi on itself. The slab was cut from the crystal at rev-vdW-DF2's lattice (a = 2.931 Å), and is 6.3 Å thick, with its lowest 50% of atoms held and Ru and Si outermost. In rev-vdW-DF2 it had the lowest surface energy of 8 endings of 5 low-index faces that aren't polar, each in its smallest cell, at chemical potentials midway between those of the film's equilibria with its two neighbouring solids. In rev-vdW-DF2's tests of this slab with Cl, CO and an adatom, a finer k-mesh than the energies' moved an energy of adsorption by up to 0.03 eV (1.5%), a wider cell (where the site was the same) by 0.02 eV (1.1%), and more held layers by 0.04 eV (2.2%), where the percentages are of those energies' mean size. The film is taken to be this form of the crystal, though it may grow in another, or be amorphous.", "method": "Plane-wave PAW DFT in our DFT code. rev-vdW-DF2 made the structures and vibrations, from starts that learned potentials proposed, and r²SCAN+rVV10, optB88-vdW and RPBE are single points on those structures. optB88-vdW is close kin to rev-vdW-DF2, so their agreement shows little, and RPBE has no dispersion, so it binds large fragments too weakly. A star marks what is adsorbed. Each fragment is alone in its cell on a clean face, where a film that grows is crowded and rough. Energies are electronic, with no zero-point energy unless they say so. The slab is Ru56Si56, with its lowest 56 atoms held, in a cell of 1.70 nm² by 25 Å, with a dipole correction. Its k-mesh is 2×2 shifted for structures and 3×3 for energies, which are extrapolated from a Gaussian smearing of 0.2 eV. Each energy had a search for lower electronic states. rev-vdW-DF2's also tested for a magnet, and the other methods have spin only where it found one. Wavenumbers are with the slab held still, so by the reduced mass the stretch of a bond to one of its atoms is too low, by up to about half where that atom is much the lighter. Reactants and products are each at their lowest found, and apart, from runs that aren't among those timed here. Atoms count as bonded within 1.22 times the sum of their covalent radii plus 0.1 Å, and hollows of different stacking aren't told apart.", "search": "The learned potential PET-MAD began 32 scans, and refined the lowest, which it also tried at 24 other places. Another learned potential climbed from 32 copies of the lowest tops. DFT tried 4 of the lowest paths, and a lower one may exist. Moves between sites and conformers are taken to be faster than the step. One calculator jumped between all these structures, which is the likely cause of any warning on its trajectory's energy.", "known_errors": ["Against 15 barriers of small molecules on Ru, Rh, Ir and NiAl, derived from measurements (three are those of functionals that match molecular beams, one of them RPBE), the mean absolute error was 0.41 eV (46% of the mean size) in rev-vdW-DF2, 0.50 (55%) in r²SCAN+rVV10, 0.35 (39%) in optB88-vdW and 0.16 (18%) in RPBE. On average rev-vdW-DF2 put the 7 from the gas 0.56 eV (77%) too low, the 5 splittings on the surface 0.29 eV (31%) too low and the 3 recombinations 0.28 eV (22%) too high. In rev-vdW-DF2, 29 differences between them of over 0.2 eV (0.87 on average) were 58% off, and 86% had the right sign. So rev-vdW-DF2 missed our pass mark (0.2 eV and 25%, with differences under 50% off and 85% right in sign). RPBE met it. Trends between faces are barely tested. No measured case had a halogen, a precursor or a large ligand, or was on Mo or a silicide.", "In all 26 whole reactions that were checked against tabulated enthalpies (of metal halides, carbonyls and RuO₄), all four methods put the way from the gaseous precursor to the film too far uphill, by a mean 1.6 to 1.9 eV a molecule (47% to 57% of the mean size). Their spread doesn't show this error, and how it's shared among the steps is unknown.", "A random 162 steps were searched again on PET-MAD alone, about three times as hard and from another seed. In rev-vdW-DF2 its top was over 0.1 eV lower (about 14% of a typical barrier) in 24, and that much higher in 11. Only 10 of the lower ones were converged saddles that lead to the products, and those were at most 0.5 eV lower.", "As a test of the program alone, VASP made r²SCAN+rVV10 single points on the same structures for 1099 steps of smaller fragments without spin. Its barriers differed from our DFT code's by a mean 0.004 eV (0.6% of their mean size), and by at most 0.03."], "outcome": "On the lowest proposed path DFT found no saddle, and its products relaxed straight back to the reactants. The path may rise further, so the barrier is a lower bound for it. The top is no stationary point: DFT relaxed it with its reacting coordinates held where PET-MAD's path was highest, and with springs on any other bond within the adsorbate that was about to part.", "top_above_the_reactants_eV": {"r²SCAN+rVV10": 1.03, "optB88-vdW": 0.83, "RPBE": 0.88}, "reaction_energy_eV": {"rev-vdW-DF2": 0.47, "r²SCAN+rVV10": 0.55, "optB88-vdW": 0.32, "RPBE": -0.13, "range": "0.68 eV, 185% of their mean size (0.23 eV without RPBE)", "signs": "differ, but only by RPBE's"}, "rates": {"about": "By transition-state theory, at kT/h over the highest in free energy of the top and the two sides, with no tunnelling, diffusion or count of equivalent paths. Where two fragments meet, a constant is per site, and is to be multiplied by both coverages. The adsorbate's atoms vibrate harmonically on a rigid slab, with imaginary modes and those under 50 cm⁻¹ raised to that, which understates the entropy of what is loosely bound.", "°C": [200, 300, 400], "forward": {"rev-vdW-DF2_zero_point_change_to_the_top_eV": 0.0, "rev-vdW-DF2_prefactor_over_the_top_at_300_°C_per_s": "2.3e+12", "log10_rate_constant_per_s": {"rev-vdW-DF2": [2.4, 4.2, 5.4], "r²SCAN+rVV10": [1.4, 3.3, 4.7], "optB88-vdW": [3.6, 5.1, 6.2], "RPBE": [3.1, 4.7, 5.8], "range": [2.2, 1.8, 1.5], "range_without_RPBE": [2.2, 1.8, 1.5]}}, "backward": {"rev-vdW-DF2_zero_point_change_to_the_top_eV": 0.03, "rev-vdW-DF2_prefactor_over_the_top_at_300_°C_per_s": "2.2e+11", "log10_rate_constant_per_s": {"rev-vdW-DF2": [6.1, 7.0, 7.6], "r²SCAN+rVV10": [5.9, 6.8, 7.5], "optB88-vdW": [5.6, 6.6, 7.3], "RPBE": [0.3, 2.2, 3.6], "range": [5.8, 4.8, 4.0], "range_without_RPBE": [0.5, 0.4, 0.3]}}}, "in_rev-vdW-DF2": {"apart": {"Ru(CH3NC(CH3)NCH2)(Me-amd)*": "Ru to 2 Ru and 2 Si; C to 1 Ru; N to 1 Ru (×3)", "Ru(Me-amd)*": "Ru to 2 Ru and 2 Si", "CH3NC(CH3)NCH2*": "C to 1 Ru; N to 1 Ru; N to 1 Si"}, "along_the_path": {"before": {"eV_against_the_top_on_the_structures_mesh": -0.89, "parting_Ru1–N5_Å": 2.11, "bonded": "Ru to 2 Ru and 2 Si; C to 1 Ru; N to 1 Ru (×3); N to 1 Si"}, "top": {"eV_against_the_top_on_the_structures_mesh": 0.0, "parting_Ru1–N5_Å": 3.29, "bonded": "Ru to 2 Ru and 2 Si; C to 1 Ru; N to 1 Ru and 1 Si; N to 1 Si; N to 1 Ru (×2)"}}, "at_the_top": {"bonds_to_the_slab_Å": {"Ru1–Si(s)": [2.23, 2.28], "Ru1–Ru(s)": [2.68, 2.82], "C2–Ru(s)": [2.19], "N5–Si(s)": [2.15], "N5–Ru(s)": [2.18], "N11–Si(s)": [1.89], "N20–Ru(s)": [2.17], "N26–Ru(s)": [2.16]}, "own_bonds_Å": {"C2–N5": 1.47, "N5–C6": 1.35, "C6–C7": 1.5, "C6–N11": 1.33, "N11–C12": 1.46, "Ru1–N20": 2.15, "C16–N20": 1.48, "N20–C21": 1.4, "C21–C22": 1.51, "C21–N26": 1.31, "N26–C27": 1.47}, "bader_charge_e": -1.93, "bader_charges_e": {"Ru1": -0.56, "C2": 0.13, "N5": -1.22, "C6": 1.0, "C7": 0.02, "N11": -1.37, "C12": 0.33, "C16": 0.29, "N20": -1.02, "C22": 0.02, "N26": -1.09, "C27": 0.31}, "work_function_eV": {"clean": 5.13, "with_it": 3.54}, "d_band_centre_of_the_bonded_atoms_when_clean_eV": -1.32, "largest_move_of_a_slab_atom_Å": 0.42, "wavenumbers_cm-1": "59i 29 55 94 97 102 106 111 149 150 165 166 176 198 206 222 225 243 257 259 265 290 299 353 375 391 453 487 509 530 541 544 607 625 675 790 823 929 945 995 999 1001 1005 1060 1070 1077 1087 1092 1098 1123 1126 1130 1156 1263 1344 1350 1362 1371 1379 1389 1393 1405 1415 1416 1428 1433 1436 1438 1440 1451 1460 1491 1513 2879 2884 2897 2915 2931 2948 2965 2966 2966 2979 2982 2989 3003 3010 3018 3051 3095", "structure_Å": "Ru1 0.00 0.00 1.53; C2 -0.44 -3.45 1.94; H3 -0.57 -4.40 2.48; H4 -0.93 -2.63 2.49; N5 0.98 -3.13 1.71; C6 1.94 -3.12 2.65; C7 1.61 -3.48 4.07; H8 1.77 -4.56 4.23; H9 0.55 -3.27 4.28; H10 2.24 -2.93 4.78; N11 3.19 -2.87 2.27; C12 4.30 -2.96 3.21; H13 5.24 -2.88 2.64; H14 4.31 -3.92 3.74; H15 4.27 -2.13 3.94; C16 -0.90 2.50 2.92; H17 -1.62 3.32 3.07; H18 -0.53 2.15 3.90; H19 -0.05 2.89 2.36; N20 -1.51 1.40 2.14; C21 -2.57 0.74 2.77; C22 -2.68 0.92 4.27; H23 -1.72 0.69 4.76; H24 -3.45 0.29 4.71; H25 -2.93 1.97 4.50; N26 -3.45 0.02 2.10; C27 -4.45 -0.72 2.87; H28 -5.16 -0.04 3.37; H29 -3.99 -1.39 3.61; H30 -5.04 -1.35 2.18; Si(s) 1.38 0.80 -0.02; Si(s) -1.28 -1.06 -0.03; Ru(s) -1.39 1.69 -0.01; Ru(s) 1.16 -1.96 -0.12; Ru(s) -1.22 -3.54 -0.10; Si(s) 1.25 -4.40 0.00; Si(s) 3.57 -2.68 0.42; Ru(s) -3.63 -0.14 -0.05"}}, "notes": ["Whatever has over nine atoms other than H is in a wider cell than the rest. Each energy is taken against its own cell's clean slab."], "run_times": ["a search for a fragment's poses with the learned potential PET-MAD (142 atoms): 1,964 s on 16 vCPUs (Intel Xeon).", "a search for a step's saddles with the learned potential PET-MAD (142 atoms): 3,580 s on 16 vCPUs (Intel Xeon).", "rev-vdW-DF2 search for a saddle and its ends in our DFT code, with the learned potential PET-MAD choosing the steps, 2 runs (142 atoms): 487 to 2,322 s each on 16 vCPUs (AMD EPYC, Intel Xeon).", "rev-vdW-DF2 relaxation of a slab in our DFT code (112 atoms): 51 s on 16 vCPUs (AMD EPYC).", "rev-vdW-DF2 single point on a slab in our DFT code, with a search for lower electronic states, 3 runs (112 to 142 atoms): 32 to 596 s each on 16 vCPUs (AMD EPYC).", "r²SCAN+rVV10 single point on a slab in our DFT code, with a search for lower electronic states, 2 runs (112 to 142 atoms): 232 to 340 s each on 16 vCPUs (AMD EPYC).", "optB88-vdW single point on a slab in our DFT code, with a search for lower electronic states, 2 runs (112 to 142 atoms): 64 to 91 s each on 16 vCPUs (AMD EPYC).", "RPBE single point on a slab in our DFT code, with a search for lower electronic states, 2 runs (112 to 142 atoms): 51 to 79 s each on 16 vCPUs (AMD EPYC).", "searches for saddles and their ends with a learned potential, and not DFT (142 atoms): 29 s on one shared H100.", "rev-vdW-DF2 force constants of an adsorbate by finite differences in our DFT code, 5 runs (142 atoms): 916 to 5,170 s each on 16 vCPUs (AMD EPYC, Intel Xeon)."]}